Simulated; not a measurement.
{"formula": "SrWN3", "space_group": "P1", "property": "relaxed structure and formation energy", "method": {"name": "r²SCAN", "program": "our DFT code", "known_error": "On compounds other than oxides and halides in our tests, it missed measured formation enthalpies by 0.06 eV per atom and volumes by 1.6% on average. Its competing phases and elements may have used any of our builds. Put on one zero, their energies agreed within 0.13 meV per atom in nine of ten, but about one magnetic run in fifty ended in another state."}, "notes": ["A learned potential took the relaxation's first steps, and DFT finished it. No distortion of lower symmetry was looked for, except any that an order of spins or orbitals brings, so the crystal may be unstable against one.", "The values with spin–orbit coupling rest on a further run, with no atom moved. All the others leave it out. In our tests on six compounds, our DFT code and VASP differed by 0.01 eV per atom on average in the coupling's effect on the formation energy.", "The hull is built from a list of measured and predicted phases of these elements, in the same method. Most of those were relaxed by a learned potential and then loosely by DFT, which in a few left the potential's cell as it was.", "In our tests the cohesive energies of 22 transition metals missed by 0.4 eV per atom on average, and a compound carries its elements' errors in proportion.", "A label such as Sr1 counts that element's sites, in the structure's order.", "The formation energy is relative to fcc Sr (ferromagnetic in r²SCAN, unlike the real metal; the moments lower that metal by about 8 meV per Sr atom), bcc W and N₂ molecules.", "The gap in r²SCAN is typically 20 to 30% too narrow, by our tests."], "structure": {"cell": {"a": 3.666, "b": 6.343, "c": 6.63, "alpha": 110.07, "beta": 96.37, "gamma": 91.06}, "sites": [["Sr", "1a", 0, 0, 0], ["Sr", "1a", 0.063, 0.531, 0.4702], ["W", "1a", 0.4754, 0.5088, 0.9824], ["W", "1a", 0.5509, 0.0313, 0.477], ["N", "1a", 0.068, 0.101, 0.4238], ["N", "1a", 0.5142, 0.3341, 0.1436], ["N", "1a", 0.5217, 0.8064, 0.1672], ["N", "1a", 0.5648, 0.8615, 0.6422], ["N", "1a", 0.6461, 0.3712, 0.6832], ["N", "1a", 0.9494, 0.4867, 0.8472]], "relaxed_in": "r²SCAN", "before_relaxation": {"source": "a calculated one from the Materials Project", "space_group": "P1", "cell": {"a": 3.674, "b": 6.354, "c": 6.648, "alpha": 110.03, "beta": 96.44, "gamma": 91.02}, "sites": [["Sr", "1a", 0, 0, 0], ["Sr", "1a", 0.0643, 0.5308, 0.4701], ["W", "1a", 0.4761, 0.5081, 0.982], ["W", "1a", 0.5534, 0.0306, 0.4761], ["N", "1a", 0.0692, 0.1004, 0.4234], ["N", "1a", 0.5155, 0.3332, 0.1438], ["N", "1a", 0.5224, 0.806, 0.1664], ["N", "1a", 0.5684, 0.8601, 0.641], ["N", "1a", 0.647, 0.3702, 0.6829], ["N", "1a", 0.9505, 0.4859, 0.8468]]}}, "values": {"formation_energy_eV_per_atom": -0.824, "energy_above_hull_meV_per_atom": 51, "cohesive_energy_eV_per_atom": 5.65, "band_gap_eV": 1.34, "gap_is_direct": false, "least_direct_gap_eV": 1.55, "density_g_per_cm3": 7.25, "volume_Å3_per_atom": 14.36, "magnetic_order": "none", "formation_energy_with_spin_orbit_eV_per_atom": -0.813, "band_gap_with_spin_orbit_eV": 1.28, "least_direct_gap_with_spin_orbit_eV": 1.55, "dimensions_of_bonding": 3, "is_polar": true, "nearest_neighbours_Å": {"N–N": 1.45, "W–N": 1.78, "Sr–N": 2.57}, "neighbours": {"Sr1": "8 N at 2.57 to 3.23 Å [1 more N at 3.57 Å]", "Sr2": "8 N at 2.60 to 2.83 Å", "W1 and W2": "5 N at 1.78 to 2.12 Å", "N1 and N3": "2 W at 1.86 to 2.05 Å (141 to 148° apart) and 2 Sr at 2.64 to 2.66 Å", "N2": "1 W at 1.78 Å and 4 Sr at 2.65 to 2.83 Å", "N4": "1 W at 1.78 Å and 4 Sr (3 at 2.57 to 2.83 and 1 at 3.23 Å)", "N5": "1 N at 1.45 Å, 2 W at 2.05 and 2.12 Å and 2 Sr at 2.60 and 2.83 Å", "N6": "1 N at 1.45 Å, 2 W at 2.02 and 2.03 Å and 2 Sr at 2.68 and 3.06 Å"}, "shortest_distances_of_other_pairs_Å": {"Sr–W": 3.5, "Sr–Sr": 3.67, "W–W": 3.67}, "lowest_mixture_of_other_formulas": [{"formula": "Sr3W2N6", "space_group": "I4/mmm", "share_of_atoms": 0.733, "formation_energy_eV_per_atom": -1.064, "structure_is_by_analogy": true}, {"formula": "W2N3", "space_group": "Cm", "share_of_atoms": 0.167, "formation_energy_eV_per_atom": -0.562, "structure_is_from": "the Materials Project"}, {"formula": "N2", "space_group": "Pa-3", "share_of_atoms": 0.1, "formation_energy_eV_per_atom": -0.016, "structure_is_from": "the Materials Project"}], "energy_above_that_mixture_meV_per_atom": 51}, "notes_on_the_results": {"notes": ["Through its 8 N, each Sr shares faces with 4 Sr, edges with 4 W, and corners with 4 Sr and 4 W. Through its 5 N, each W shares edges with 4 Sr, and corners with 4 Sr and 4 W (W–N–W 126 to 148°).", "An estimate puts this formula's other structure higher. It rests on a stored DFT result in VASP's r²SCAN+rVV10, shifted by a fit to the scale of our DFT code's r²SCAN. Only the shift depends on a structure that a learned potential relaxed.", "No moments survive from a start with parallel spins.", "The band gap is indirect, from a point near k = (0.31, 0.07, 0.27) to a point near k = (0.01, −0.39, 0.23). The least direct gap lies at Γ. Here k is in the reciprocal axes of the conventional cell."]}, "run_times": {"relaxation_and_ground_state": ["Our DFT code, r²SCAN single point, 3 runs (10 atoms): from 8 s (48 k-points) to 27 s (250 k-points) on 4 vCPUs, summing to 45 s.", "Our DFT code, r²SCAN relaxation (10 atoms, 60 k-points, 9 steps): 17 s on 4 vCPUs (Intel Xeon 6975P-C).", "Our DFT code, r²SCAN single point with band energies, 3 runs (10 atoms, 60 k-points): from 12 s (bands at 98 k-points) to 39 s (bands at 248 k-points) on 4 vCPUs, summing to 64 s.", "Our DFT code, r²SCAN+SOC single point with band energies (10 atoms, 48 k-points, bands at 15 k-points): 38 s on 4 vCPUs (Intel Xeon Platinum 8375C).", "Together these used 11 vCPU-minutes."]}}